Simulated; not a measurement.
{"formula": "Y3Mg3Ir2Pd", "space_group": "P-62m", "property": "Bader charges", "method": {"name": "r²SCAN, with Bader's analysis of the density", "program": "our DFT code", "known_error": "In our tests on over 100 crystals, our DFT code's and VASP's mean charges of an element differed by 0.01 e in the median, and by about 0.3 e at most, in perchlorates, where our DFT code's match a calculation with all the electrons."}, "notes": ["A Bader charge is not an oxidation state: in a salt it's usually smaller, and in an alloy it also counts how the atoms share the space.", "Our own script averages the atoms' charges, and gives any maximum of the density on a bond between two like atoms of a non-metal or metalloid to those atoms.", "Electrons between the atoms, as in an electride, count as an atom's unless the density has a maximum there.", "The values leave out spin–orbit coupling."], "structure": {"cell": {"a": 7.364, "c": 3.981}, "sites": [["Y", "3f", 0.4168, 0, 0], ["Mg", "3g", 0.752, 0, 0.5], ["Ir", "2d", "1/3", "2/3", 0.5], ["Pd", "1a", 0, 0, 0]], "relaxed_in": "r²SCAN", "starting_structure": "a calculated one from the Open Quantum Materials Database"}, "values": {"mean_charges_e": {"Y": 1.62, "Mg": 1.42, "Ir": -3.0, "Pd": -3.12}, "mean_basin_volumes_Å3": {"Y": 16.1, "Mg": 7.2, "Ir": 38.3, "Pd": 40.2}}, "ground_state": {"method": "r²SCAN", "program": "our DFT code", "energy_above_hull_meV_per_atom": 0, "magnetic_order": "none"}, "run_times": {"this_property": ["Our DFT code, r²SCAN single point with Bader charges (9 atoms, 637 k-points): 29 s on 4 vCPUs (AMD EPYC)."]}}